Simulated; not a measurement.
{"formula": "BaLaMgRuO6", "space_group": "I-4", "property": "orbital make-up of the electronic states", "method": {"name": "r²SCAN, with Löwdin's projections of the states", "program": "our DFT code", "known_error": "In our tests on 61 crystals, our DFT code and VASP agreed within 0.05 eV on a centre and 1 point on a share nine times in ten, but another choice of orbitals often changes a share by 10 to 60% of itself, and typically moves a centre by 0.1 eV, or by 0.3 for an early metal's d and 0.7 for a metal's p."}, "notes": ["Our DFT code projects the states on free atoms' orbitals, made orthogonal by Löwdin's method, and our own script averages over energy, so counts and shares are approximate.", "A shell's centre is the mean energy of the middle 80% of its filled states, over all its element's atoms, and its marks are the means around their 10% and 90% points. Its count includes its share of the bonds, so a formally empty shell has one too.", "What a shell has below the lowest energy that is counted, as in the 2s bands of N, O and F, is left out, so its count can be short.", "Energies are from the valence-band top, and states are counted down to −12 eV, or −17 for Ba 5p. A shell may have gaps between its marks, so its centre is a mean and needn't be a level. Weight in a distant band can pull a mark far out, and the centre too.", "The shares of the highest filled and the lowest empty state are means over any states that are degenerate with them. Those within 0.3 eV can differ, since a flatter band nearby can outweigh that state.", "The rest of the states lies in shells that aren't named, such as most elements' outer s, or in no orbital, as between the atoms. Most metals' empty p shells aren't projected on, so their neighbours' counts and shares take in part of that weight.", "The empty d shell of Ba is projected on for the shares, and not for the counts.", "The d shells of Ba and La are wide enough to take in part of the neighbours' states, so their weight in the filled states can be too high.", "The f shell of La is empty in the free atom, so its count is mixed in from other states, and its weight in the filled states depends much on the projection.", "These states are calculated without spin–orbit coupling, which would split Ba 5p.", "The remaining notes are on the crystal's structure and ground state.", "r²SCAN can choose the wrong magnetic order, or give one to a crystal that really has none."], "caution": "The crystal's structure or ground state is in some doubt; see the notes after the results.", "structure": {"cell": {"a": 5.605, "c": 8.063}, "sites": [["Ba", "2a", 0, 0, 0], ["La", "2b", 0, 0, 0.5], ["Mg", "2c", 0, 0.5, 0.25], ["Ru", "2d", 0, 0.5, 0.75], ["O", "4f", 0, 0.5, 0.5074], ["O", "8g", 0.2007, 0.215, 0.7346]], "relaxed_in": "r²SCAN", "starting_structure": "a calculated one from the Materials Project"}, "values": {"filled_shells": {"Ba 5p": {"electrons_per_atom": 5.9, "centre_eV": -10.57, "lower_mark_eV": -10.8, "upper_mark_eV": -8.3}, "La 5d": {"electrons_per_atom": 1.2, "centre_eV": -3.16, "lower_mark_eV": -5.7, "upper_mark_eV": -1.1}, "La 4f": {"electrons_per_atom": 0.2, "centre_eV": -2.28, "lower_mark_eV": -4.6, "upper_mark_eV": -0.8}, "Ru 4d": {"electrons_per_atom": 5.6, "centre_eV": -4.22, "lower_mark_eV": -5.9, "upper_mark_eV": -0.3}, "O 2p": {"electrons_per_atom": 5.0, "centre_eV": -2.72, "lower_mark_eV": -5.3, "upper_mark_eV": -1.0}}, "shares_within_0.3_eV_of_the_valence_band_top_percent": {"O 2p": 56, "Ru 4d": 37, "La 5d": 2, "Ba 5d": 2, "La 4f": 1, "the rest": 3}, "shares_within_0.3_eV_of_the_conduction_band_bottom_percent": {"Ru 4d": 62, "O 2p": 30, "La 5d": 3, "Ba 5d": 2, "La 4f": 1, "the rest": 3}, "shares_of_the_highest_filled_state_percent": {"O 2p": 57, "Ru 4d": 38, "La 5d": 2, "Ba 5d": 1, "La 4f": 1, "the rest": 2}, "shares_of_the_lowest_empty_state_percent": {"Ru 4d": 63, "O 2p": 26, "La 5d": 4, "Ba 5d": 2, "La 4f": 1, "the rest": 4}}, "ground_state": {"method": "r²SCAN", "program": "our DFT code", "energy_above_hull_meV_per_atom": 14, "magnetic_order": "antiferromagnetic"}, "notes_on_the_results": {"notes": ["The highest energy at which Ba 5p holds most of the states is −10.23 eV, and the next band begins 3.75 eV above that.", "The remaining notes are on the crystal's structure and ground state.", "Without a U, the gap in r²SCAN of a compound with moments on an open d shell can be several times too narrow.", "The ground state leaves out spin–orbit coupling, which is strong on Ru, and can change or remove the moments, and with them the order and any gap."]}, "run_times": {"this_property": ["Our DFT code, r²SCAN single point with density of states, 2 runs (20 atoms, 100 k-points, 700-point k-mesh for the density of states, spin-polarised): 2.4 to 2.8 min each on 16 vCPUs (AMD EPYC).", "Of these, the runs added for the analysis of the shells (methods run: r²SCAN) used 44 vCPU-minutes.", "Of these, the runs added for the analysis of the band edges (methods run: r²SCAN) used 38 vCPU-minutes.", "A calculation may also rest on runs that weren't added for it."]}}